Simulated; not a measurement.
{"formula": "Ba8HfTi7O24", "space_group": "I4mm", "property": "band gap", "method": {"name": "HSE06, without phonons or spin–orbit coupling, but for the values that name the coupling", "program": "dft", "known_error": "In our tests on 25 oxides of early transition metals to which it gave 2 to 4 eV, HSE06 missed the measured gap, mostly an edge of absorption, by 0.4 eV on average, and was usually too wide."}, "notes": ["Whether the gap is direct is left open, since the calculated cell is nearly 8 copies of a smaller one, whose bands it folds together.", "The change that spin–orbit coupling makes to the gap is from HSE06 made self-consistent with it."], "values": {"band_gap_eV": 3.34, "gap_type": null, "least_direct_gap_eV": null, "band_gap_with_spin_orbit_eV": 3.34}, "structure": {"cell": {"a": 8.004, "c": 16.408}, "sites": [["Ba", "8c", 0.2456, 0.2456, 0], ["Ba", "8c", 0.2483, 0.2483, 0.2525], ["Hf", "2a", 0, 0, 0.6262], ["Ti", "2a", 0, 0, 0.1311], ["Ti", "2a", 0, 0, 0.3797], ["Ti", "2a", 0, 0, 0.877], ["Ti", "4b", 0, 0.5, 0.1319], ["Ti", "4b", 0, 0.5, 0.3809], ["O", "2a", 0, 0, 0.2435], ["O", "2a", 0, 0, 0.4927], ["O", "2a", 0, 0, 0.7496], ["O", "2a", 0, 0, 0.9913], ["O", "4b", 0, 0.5, 0.2432], ["O", "4b", 0, 0.5, 0.4914], ["O", "8d", 0.2488, 0, 0.3715], ["O", "8d", 0.2488, 0, 0.1221], ["O", "8d", 0.2513, 0, 0.8718], ["O", "8d", 0.2582, 0, 0.6202]], "relaxed_in": "r²SCAN", "starting_structure": "an ordered model of a disordered alloy, made by putting other elements into a structure from the Materials Project or the Crystallography Open Database and relaxing it with the learned potential PET-OMat"}, "ground_state": {"method": "r²SCAN", "program": "dft", "energy_above_hull_meV_per_atom": 6, "band_gap_eV": 2.25, "band_gap_with_spin_orbit_eV": 2.25, "magnetic_order": "none"}, "run_times": {"this_property": ["HSE06 single point with band energies (40 atoms, 16 k-points, bands at 2 k-points): 67 s on 16 vCPUs (AMD EPYC).", "HSE06 single point (40 atoms, 9 k-points): 26 s on 16 vCPUs (AMD EPYC).", "HSE06+SOC single point (40 atoms, 9 k-points): 1.8 min on 32 vCPUs (AMD EPYC).", "Together these used 81 vCPU-minutes."]}}